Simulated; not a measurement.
{"property": "core-level binding energies and their shifts (XPS)", "surface": "Si(100)-(2×1), with one H on each dimer atom", "species": "What this step leaves on the surface.", "step": "Ligand's swap with surface hydrogen, on Si(100)-(2×1), with one H on each dimer atom: MoCl₅ swaps Cl for the hydrogen of Si–H", "equation": "Si–H* + MoCl₅ → Si–Cl* + MoHCl₄", "notation": "A star marks what is bound to the surface.", "molecules": ["MoCl₅, molybdenum pentachloride"], "structure_from": "r²SCAN+rVV10 in our DFT code relaxed it, after a search with a learned potential. In that functional the step's energy is -0.17 eV, where a negative one is downhill. That doesn't show that the step occurs, and the product may have lower forms.", "series": ["Core levels after a step on Si(100)-(2×1), with one H on each dimer atom: MCl₅ swaps Cl for the hydrogen of Si–H, changing the central atom M", "Core levels after a step on Si(100)-(2×1), with one H on each dimer atom: a precursor of Mo swaps Cl for the hydrogen of Si–H, changing the rest of the precursor"], "slab": "The slab was cut from the bulk crystal, with 7 atomic layers and an H-capped back. The lowest 2 layers and their H are held. Here its cell has 56 Si, 23 H and Cl in all, on 1.18 nm², which makes 0.85 of the added species per nm². This is the flat monohydride, whereas a wafer that was last cleaned in HF is rougher and richer in H.", "definition": "A binding energy is the energy that takes one electron out of that atom's core shell, with the other electrons relaxed and the nuclei held, as in the main line of an X-ray photoelectron spectrum (XPS). It counts from the clean face's vacuum level, with the substrate's own lines held where they are on the clean face, as spectra are aligned in practice. A measured spectrum counts from the sample's Fermi level, and so lies several eV lower, so it's the distances between the lines here, the substrate's included, that compare with one. A shift is this line less the other, so that a positive one is a higher binding energy. Its initial-state part is the change in the depth of the shell's Kohn–Sham level without a hole, and its final-state part is the rest, which is negative where the hole is better screened. Satellites, multiplets and vibrations are left out.", "method": "Plane-wave PAW DFT in VASP 6.6.1, in r²SCAN, HSE06 and PBEsol, all on that one structure, with a cutoff of 450 eV, real-space projectors, Gaussian smearing of 0.05 eV, a shifted 2×2 mesh, and the Coulomb kernel cut off across the vacuum. The PAW files are Si_GW, H and Cl_GW. Each energy is the difference of two self-consistent total energies, with and without the hole (ΔSCF). The hole is spherical and has no spin, and the rest of the core is frozen. The runs have no spin. The electron leaves the slab. Our own classical correction turns the thin slab, with a hole in every cell, into a thick solid with one hole. It treats the hole as a charge in a layered dielectric (after Komsa and Pasquarello, Phys. Rev. Lett. 110, 095505, 2013), whose permittivity is the slab's own answer to a field in r²SCAN. With a hole the bands' fillings are held, with few or no empty bands, so VASP's warnings of too few bands and of their order are expected. The energy is minimised until a step gains under 3 meV, or for at most 16 steps (twice, if those still gain over 30), in PBEsol from the ground state's orbitals, and then in each other functional from the last one's. That aims at the state which grows out of the ground state, though where the hole pulls an empty level down, electrons can drift into it. HSE06 took one point of that mesh, plus r²SCAN's change from there to the whole mesh. Charges are Bader's, from critic2, and count the hole's own. They're only a rough guide to a shift, since a hole makes its atom's basin swell, and the border between two atoms of one element moves easily. So a species' gain of Bader electrons overstates what the hole draws from the slab, most of all where its atom is bonded to the surface. A bond here is a distance within about 0.4 Å of the sum of two covalent radii.", "scale": "The calculation gives only differences, so each functional is made to match one measured line of each element, which no shift depends on: Cl 2p3/2 at 207.39 eV in HCl gas (as given by Beach, 1985); Si 2p3/2 at 107.1 eV in SiH4 gas (our estimate from the 107.3 eV that Ozaki et al., 2016 give for Si 2p, which we take for the doublet's centre).", "known_errors": "Our lab check was on bare and ended faces of Si, Ge, diamond and SiC, small organic molecules on Si and Ge, and bare III–V faces. r²SCAN missed 31 measured shifts between two lines of one element in one sample by 0.12 eV on average, or 25% of their mean size (HSE06 by 0.12 eV and PBEsol by 0.14 eV), and by 0.6 at most, and had the right sign in 24 of the 25 of 0.2 eV or more. It missed 6 distances between lines of unlike elements by 0.17 eV on average, or 0.06% (HSE06 by 0.16 eV and PBEsol by 0.24 eV), and by 0.3 at most. In a change of those from one species or surface to another it missed by 0.23 eV, or 25% of the changes' mean size. That met our own marks. On the molecules by which we chose the PAW files, r²SCAN's shifts differed on average from those of all-electron PySCF, whose whole core relaxes, by 0.09 eV for Cl (3%; 7 molecules; 0.03 eV in the final-state part alone) and 0.18 eV for Si (7%; 6 molecules; 0.11 eV in the final-state part alone). In tests on a few insulators and semiconductors, a line moved by 0.03 eV on average and 0.16 at most with the holes twice as far apart, at the same coverage (21 holes, in PBEsol); by 0.03 eV on average and 0.10 at most with a thicker slab (9 holes, in PBEsol); by 0.01 eV on average and 0.08 at most with a finer k-mesh (15 holes, in PBEsol); by 0.03 eV on average and 0.13 at most with a cutoff of 600 eV and exact projectors (9 holes, in r²SCAN). No shift of a surface species from a free molecule was checked against measurements, and such a one also has the error of the face's vacuum level. The lines are for this coverage, and include the field of the species in the other cells. In three PBEsol tests outside metals, a quarter of the coverage moved a line by 0.14 to 0.37 eV, or 14 to 27% of the species' change to the vacuum level. A line also depends on its structure: bonds 0.02 Å shorter moved one molecule's Hf 4f by 0.22 eV.", "substrate": {"about": "Its own lines are of a hole on one atom near the clean slab's middle, which is only 4 Å under its outermost atoms, moved by their initial-state shifts to the mean of that element's atoms there.", "binding_energy_eV": {"Si 2p3/2": {"r²SCAN": 103.85, "HSE06": 103.91, "PBEsol": 103.99}}, "standard_deviation_of_those_atoms'_levels_in_r²SCAN_eV": {"Si": 0.17}, "electronic_permittivity_in_the_slab's_middle_in_r²SCAN": 11.3, "change_of_the_vacuum_level_from_the_clean_face's_in_r²SCAN_eV": 0.21}, "lines": [{"line": "Cl 2p3/2", "atom": "Cl1", "which_is": "Cl, bonded to Si of the surface", "atoms_like_it_with_itself": 1, "bond_lengths_ang": {"surface Si": [2.08]}, "height_over_the_clean_face's_outermost_heavy_atom_ang": 1.9, "binding_energy_eV": {"r²SCAN": 203.81, "HSE06": 203.77, "PBEsol": 203.77}, "shifts": [{"from": "free HCl's Cl bonded to H", "eV": {"r²SCAN": -3.57, "HSE06": -3.62, "PBEsol": -3.62}, "initial-state_part_in_r²SCAN_eV": -0.42, "final-state_part_in_r²SCAN_eV": -3.15}], "in_r²SCAN": {"bader_charge_without_and_with_the_hole_e": [-0.77, -0.02], "species'_gain_of_bader_electrons_with_the_hole": 0.26, "correction_for_the_hole's_images_already_included_eV": 2.61}}, {"line": "Si 2p3/2", "atom": "Si2", "which_is": "surface Si bonded to 3 Si, and to Cl of the species", "atoms_like_it_with_itself": 1, "bond_lengths_ang": {"Si": [2.35, 2.35, 2.41], "species Cl": [2.08]}, "height_over_the_clean_face's_outermost_heavy_atom_ang": 0.0, "binding_energy_eV": {"r²SCAN": 104.83, "HSE06": 104.9, "PBEsol": 104.88}, "shifts": [{"from": "the substrate's own line", "eV": {"r²SCAN": 0.98, "HSE06": 0.99, "PBEsol": 0.89}, "initial-state_part_in_r²SCAN_eV": 0.75, "final-state_part_in_r²SCAN_eV": 0.23}], "in_r²SCAN": {"bader_charge_without_and_with_the_hole_e": [0.53, -0.55], "correction_for_the_hole's_images_already_included_eV": 2.34}}], "agreement_of_the_functionals": {"shifts_whose_sign_they_agree_on": 2, "shifts_whose_sign_they_disagree_on": 0, "their_mean_span": "0.07 eV, or 3% of the shifts' mean size"}, "clean_face's_top_atoms'_binding_energies_in_r²SCAN_eV": ["Si bonded to H and 3 Si, 0.0 Å deep: 104.12", "Si bonded to 4 Si, 1.2 Å deep: 103.87"], "structure": {"about": "In Å, with z along the outward normal. The atoms with lines are numbered, and the rest of the species and the slab's nearest atoms follow.", "cell_ang": [[10.872, 0.0, 0.0], [0.0, 10.872, 0.0], [0.0, 0.0, 21.0]], "atoms": ["Cl1 0.00 0.00 0.00", "Si2 0.54 -0.54 -1.94", "Si -1.26 -1.47 -3.13", "Si 1.47 1.26 -3.13", "Si 2.25 -2.25 -1.90", "H 2.60 -2.60 -0.50", "Si 2.75 -0.04 -4.61", "Si 0.04 -2.75 -4.61"]}, "run_times": ["the ground state of a slab in VASP, in PBEsol and then r²SCAN, with its answer to a field (80 atoms): 363 s on 16 vCPUs (AMD EPYC).", "the ground state of a slab in VASP, in PBEsol and then r²SCAN and then HSE06 (80 atoms): 360 s on 16 vCPUs (Intel Xeon).", "a core hole of a slab in VASP, in PBEsol and then r²SCAN, 2 runs (80 atoms): 195 to 220 s each on 16 vCPUs (AMD EPYC).", "a core hole of a slab in VASP, in PBEsol and then r²SCAN and then HSE06, 2 runs (80 atoms): 539 to 690 s each on 16 vCPUs (AMD EPYC)."]}